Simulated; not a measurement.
{"formula": "Ru3CuAl4", "space_group": "Pmmm", "property": "plasma frequency and Fermi velocity", "method": {"name": "r²SCAN", "program": "The DFT code and BoltzTraP2 26.3.1", "known_error": "In our tests on 28 metals, its plasma frequencies missed the measured ones by 13% in the median and were mostly too high, most of all in the magnets Fe and FeSn, at 1.7 and 2.6 times the measured."}, "notes": ["BoltzTraP2 interpolated the bands from 815 irreducible k-points. The sums over the Fermi surface are at 300 K, without spin–orbit coupling. The plasma frequency is Drude's, unscreened. All electrons are taken to have one mean free path λ, which isn't calculated. Correlations that make electrons heavier are left out."], "structure": {"cell": {"a": 3.056, "b": 4.132, "c": 8.334}, "sites": [["Ru", "1a", 0, 0, 0], ["Ru", "2r", 0, 0.5, 0.2651], ["Cu", "1c", 0, 0, 0.5], ["Al", "1f", 0.5, 0.5, 0], ["Al", "1h", 0.5, 0.5, 0.5], ["Al", "2s", 0.5, 0, 0.2404]], "relaxed_in": "r²SCAN", "starting_structure": "a calculated one from the Alexandria database"}, "values": {"plasma_frequency_eV": 4.86, "rms_fermi_velocity_1e5_m_per_s": 7.47, "resistivity_times_mean_free_path_1e-16_ohm_m2": 16.0, "lowest_plasma_frequency_eV": 4.16, "highest_plasma_frequency_eV": 5.28, "resistivity_times_mean_free_path_along_best_axis_1e-16_ohm_m2": 13.5, "resistivity_times_mean_free_path_along_worst_axis_1e-16_ohm_m2": 20.7}, "ground_state": {"method": "r²SCAN", "program": "dft", "energy_above_hull_meV_per_atom": 0, "magnetic_order": "none"}, "notes_on_the_results": {"notes": ["The plasma frequency is 5.28 eV along b, 5.06 along c and 4.16 along a, with a root mean square of 4.86. On their own k-mesh, these sums have 0.21 states per eV and atom at the Fermi level.", "The resistivity times λ is 13.5 × 10⁻¹⁶ Ω m² along b, 15.3 along c and 20.7 along a, with a harmonic mean of 16.0."]}, "run_times": {"this_property": ["r²SCAN single point with band energies (8 atoms, 420 k-points, bands at 130 k-points): 21 s on 4 vCPUs (AMD EPYC).", "r²SCAN single point with band energies, 4 runs (8 atoms, 420 k-points): from 6 s (bands at 320 k-points) to 11 s (bands at 815 k-points) on 16 vCPUs (AMD EPYC), summing to 35 s.", "BoltzTraP2, band interpolation and Boltzmann transport, 3 runs (8 atoms, 5 bands): from 7 s (130 irreducible k-points) to 11 s (815 irreducible k-points) on 4 vCPUs (AMD EPYC), summing to 26 s.", "Together these used 12 vCPU-minutes."]}}